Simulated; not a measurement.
{"formula": "K2Cu3US5", "space_group": "Cmcm", "property": "Bader charges", "method": {"name": "r²SCAN, with Bader's analysis of the density", "program": "our DFT code", "known_error": "In our tests on over 100 crystals, our DFT code's and VASP's mean charges of an element differed by 0.01 e in the median, and by about 0.3 e at most, in perchlorates, where our DFT code's match a calculation with all the electrons."}, "notes": ["Sites are numbered by element in the order of the structure's list, and are given only where an element's atoms differ by 0.05 e or more.", "A Bader charge is not an oxidation state: in a salt it's usually smaller, and in an alloy it also counts how the atoms share the space.", "Our own script averages the atoms' charges, and gives any maximum of the density on a bond between two like atoms of a non-metal or metalloid to those atoms.", "Electrons between the atoms, as in an electride, count as an atom's unless the density has a maximum there.", "The values leave out spin–orbit coupling.", "The remaining notes are on the crystal's structure and ground state.", "A partly filled 5f shell has several states in r²SCAN, and a calculation can end in one that is up to 0.1 eV per atom above the lowest, with another gap and another ranking of the magnetic orders.", "The ground state's moments on uranium are the spins alone, without the orbital moments that spin–orbit coupling brings. The real moments on uranium, and their order, may be quite different, or they may vanish.", "r²SCAN puts the filled 5f levels of uranium too high and the empty ones too low, which can close a gap.", "r²SCAN can give a metal moments that are too large, or that the real one lacks, and can choose the wrong order."], "caution": "The crystal's structure or ground state is in some doubt; see the notes after the results.", "values": {"mean_charges_e": {"K": 0.83, "Cu": 0.5, "U": 2.09, "S": -1.05}, "charges_of_unlike_sites_e": {"S1": -1.02, "S2": -1.02, "S3": -1.1}, "mean_basin_volumes_Å3": {"K": 20.9, "Cu": 12.9, "U": 18.5, "S": 28.3}}, "structure": {"cell": {"a": 3.927, "b": 13.953, "c": 17.661}, "sites": [["K", "8f", 0, 0.264, 0.1322], ["Cu", "4c", 0, 0.0531, 0.25], ["Cu", "8f", 0, 0.4593, 0.6454], ["U", "4a", 0, 0, 0], ["S", "4c", 0, 0.6442, 0.25], ["S", "8f", 0, 0.0534, 0.6435], ["S", "8f", 0, 0.3751, 0.5324]], "relaxed_in": "r²SCAN", "starting_structure": "a measured one from the Crystallography Open Database"}, "ground_state": {"method": "r²SCAN", "program": "our DFT code", "energy_above_hull_meV_per_atom": 0, "magnetic_order": "antiferromagnetic", "kind_of_order_is_decided_in_this_method": false}, "notes_on_the_results": {"notes": ["The remaining notes are on the crystal's structure and ground state.", "The magnetic order is undecided, since the lowest states are too close to rank with confidence."]}, "run_times": {"this_property": ["Our DFT code, r²SCAN single point with Bader charges (44 atoms, 120 k-points, spin-polarised): 5.0 min on 16 vCPUs (AMD EPYC)."]}}